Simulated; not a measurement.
{"series": "A molecule breaks one of a surface atom's bonds (the etchant: HCl; the proton's relay: none; the surface: Si(111), with one H on each top Si atom; the site: 1; the bond: to *Si (a back bond); the atom's bonds to the solid: 1; the added atom: Ge)", "what_changes": "the atom's end groups", "about": "These values are gathered from the members' own records, and the series may have further members that aren't given here. A pair of members is compared in the methods that have both. The methods disagree on it if two put it in opposite orders, each by more than any stated margin, and it's otherwise too close to tell if one is within that margin. Signs are counted likewise. A percentage is null where the mean size is within the margin. Agreement between methods doesn't show that they're right.", "quantities": [{"quantity": "the barrier from the lowest earlier minimum on the surface to the saddle, in eV", "methods_and_checks": ["Plane-wave PAW DFT on slabs in VASP 6.6.1, with no zero-point terms. A learned potential proposed the structures, r²SCAN+rVV10 converged them, and any other method is a single point on those. Where 17 saddles from the same search were set against experiments, mostly for small molecules on silicon and metals, r²SCAN+rVV10's energy from the gas was off by 0.38 eV on average (70% of their mean size), and too low in 16. Against seven measured activation energies of eliminations from silanes, halodisilanes and germanes in the gas, r²SCAN+rVV10 with zero-point terms was off by 0.18 eV on average (8%), and missed our mark on the changes between like reactions (0.28 eV off, or about 100% of their mean size). On those molecules ωB97M-V (7%) and CCSD(T) (5%) met our marks. The highest step of one atom's removal didn't predict the measured activation energies of eight whole etches of Si and SiO₂, and missed our mark. Three of those, all by halogens or their atoms, had a stage for which no path to a stable product was found, and the other five were off by 0.8 eV on average (about 80%). These checks, and any counts of repeated searches, are from calculations in our DFT code, another code. The quickest 26 of 28 steps that were searched afresh in both codes had the same sort of outcome, though in one a search found only a part of the path. Their r²SCAN+rVV10 barriers and other energies differed by a mean 0.018 eV (under 2%), and by at most 0.05 eV but for two reaction energies (0.13 and 0.28 eV), whose searches probably found different products. The other 2 weren't compared. RPBE has no dispersion term, so can put a state that dispersion binds, as it does a large adsorbed molecule, far too high. The methods' agreement is therefore also counted without it. A value “on a cluster” is a hybrid's on the slab, corrected to the named method on a cluster that is cut from it, and so isn't independent of that hybrid's."], "members": [{"member": "(OH)₃", "r²SCAN+rVV10": 1.64, "CCSD(T) on a cluster": 1.93, "HSE06-D3(BJ)": 1.78, "rev-vdW-DF2": 1.61, "RPBE": 1.89, "ωB97M-V on a cluster": 1.92}, {"member": "Br₃", "r²SCAN+rVV10": 2.47, "HSE06-D3(BJ)": 2.64, "rev-vdW-DF2": 2.32, "RPBE": 2.5, "ωB97M-V on a cluster": 2.85}, {"member": "Cl₃", "r²SCAN+rVV10": 2.4, "CCSD(T) on a cluster": 2.81, "HSE06-D3(BJ)": 2.56, "rev-vdW-DF2": 2.28, "RPBE": 2.49, "ωB97M-V on a cluster": 2.77}, {"member": "F₃", "note": "Its own record lists a doubt.", "r²SCAN+rVV10": 1.92, "CCSD(T) on a cluster": 2.43, "HSE06-D3(BJ)": 2.14, "rev-vdW-DF2": 1.92, "RPBE": 2.24, "ωB97M-V on a cluster": 2.35}, {"member": "H(OH)₂", "r²SCAN+rVV10": 1.55, "CCSD(T) on a cluster": 1.82, "HSE06-D3(BJ)": 1.67, "rev-vdW-DF2": 1.5, "RPBE": 1.75, "ωB97M-V on a cluster": 1.79}, {"member": "HCl₂", "r²SCAN+rVV10": 1.95, "CCSD(T) on a cluster": 2.31, "HSE06-D3(BJ)": 2.08, "rev-vdW-DF2": 1.88, "RPBE": 2.07, "ωB97M-V on a cluster": 2.26}, {"member": "HF₂", "r²SCAN+rVV10": 1.65, "CCSD(T) on a cluster": 2.07, "HSE06-D3(BJ)": 1.83, "rev-vdW-DF2": 1.63, "RPBE": 1.96, "ωB97M-V on a cluster": 2.01}, {"member": "H₂(OH)", "r²SCAN+rVV10": 1.71, "CCSD(T) on a cluster": 1.99, "HSE06-D3(BJ)": 1.83, "rev-vdW-DF2": 1.61, "RPBE": 1.88, "ωB97M-V on a cluster": 1.92}, {"member": "H₂Cl", "r²SCAN+rVV10": 1.83, "CCSD(T) on a cluster": 2.12, "HSE06-D3(BJ)": 1.93, "rev-vdW-DF2": 1.76, "RPBE": 2.0, "ωB97M-V on a cluster": 2.05}, {"member": "H₂F", "r²SCAN+rVV10": 1.48, "CCSD(T) on a cluster": 1.86, "HSE06-D3(BJ)": 1.63, "rev-vdW-DF2": 1.43, "RPBE": 1.76, "ωB97M-V on a cluster": 1.78}], "agreement": {"margin": 0.03, "all methods but CCSD(T) on a cluster and RPBE and ωB97M-V on a cluster": {"on_each_member's_sign": {"agree": 10, "disagree": 0}, "on_each_pair's_order": {"agree": 41, "disagree": 0, "too_close_to_tell": 4}}, "all methods": {"on_each_member's_sign": {"agree": 10, "disagree": 0}, "on_each_pair's_order": {"agree": 39, "disagree": 2, "too_close_to_tell": 4}}, "HSE06-D3(BJ) against r²SCAN+rVV10": {"on_each_member's_sign": {"agree": 10, "disagree": 0}, "on_each_pair's_order": {"agree": 42, "disagree": 0, "too_close_to_tell": 3}, "mean_difference": 0.149, "mean_absolute_difference_as_percent_of_the_mean_size": 8.0, "mean_absolute_difference_in_changes_between_members_as_percent_of_their_mean_size": 10.7}, "rev-vdW-DF2 against r²SCAN+rVV10": {"on_each_member's_sign": {"agree": 10, "disagree": 0}, "on_each_pair's_order": {"agree": 41, "disagree": 0, "too_close_to_tell": 4}, "mean_difference": -0.066, "mean_absolute_difference_as_percent_of_the_mean_size": 3.5, "mean_absolute_difference_in_changes_between_members_as_percent_of_their_mean_size": 14.3}, "RPBE against r²SCAN+rVV10": {"on_each_member's_sign": {"agree": 10, "disagree": 0}, "on_each_pair's_order": {"agree": 39, "disagree": 1, "too_close_to_tell": 5}, "mean_difference": 0.194, "mean_absolute_difference_as_percent_of_the_mean_size": 10.4, "mean_absolute_difference_in_changes_between_members_as_percent_of_their_mean_size": 30.1}, "ωB97M-V on a cluster against r²SCAN+rVV10": {"on_each_member's_sign": {"agree": 10, "disagree": 0}, "on_each_pair's_order": {"agree": 40, "disagree": 1, "too_close_to_tell": 4}, "mean_difference": 0.31, "mean_absolute_difference_as_percent_of_the_mean_size": 16.7, "mean_absolute_difference_in_changes_between_members_as_percent_of_their_mean_size": 23.1}, "CCSD(T) on a cluster against r²SCAN+rVV10": {"on_each_member's_sign": {"agree": 9, "disagree": 0}, "on_each_pair's_order": {"agree": 32, "disagree": 2, "too_close_to_tell": 2}, "mean_difference": 0.357, "mean_absolute_difference_as_percent_of_the_mean_size": 19.9, "mean_absolute_difference_in_changes_between_members_as_percent_of_their_mean_size": 30.4}}}, {"quantity": "the largest rise on the whole way from the reactants to the products, any desorption included, in eV", "methods_and_checks": ["Plane-wave PAW DFT on slabs in VASP 6.6.1, with no zero-point terms. A learned potential proposed the structures, r²SCAN+rVV10 converged them, and any other method is a single point on those. Where 17 saddles from the same search were set against experiments, mostly for small molecules on silicon and metals, r²SCAN+rVV10's energy from the gas was off by 0.38 eV on average (70% of their mean size), and too low in 16. Against seven measured activation energies of eliminations from silanes, halodisilanes and germanes in the gas, r²SCAN+rVV10 with zero-point terms was off by 0.18 eV on average (8%), and missed our mark on the changes between like reactions (0.28 eV off, or about 100% of their mean size). On those molecules ωB97M-V (7%) and CCSD(T) (5%) met our marks. The highest step of one atom's removal didn't predict the measured activation energies of eight whole etches of Si and SiO₂, and missed our mark. Three of those, all by halogens or their atoms, had a stage for which no path to a stable product was found, and the other five were off by 0.8 eV on average (about 80%). These checks, and any counts of repeated searches, are from calculations in our DFT code, another code. The quickest 26 of 28 steps that were searched afresh in both codes had the same sort of outcome, though in one a search found only a part of the path. Their r²SCAN+rVV10 barriers and other energies differed by a mean 0.018 eV (under 2%), and by at most 0.05 eV but for two reaction energies (0.13 and 0.28 eV), whose searches probably found different products. The other 2 weren't compared. RPBE has no dispersion term, so can put a state that dispersion binds, as it does a large adsorbed molecule, far too high. The methods' agreement is therefore also counted without it. A value “on a cluster” is a hybrid's on the slab, corrected to the named method on a cluster that is cut from it, and so isn't independent of that hybrid's."], "members": [{"member": "(OH)₃", "r²SCAN+rVV10": 1.64, "CCSD(T) on a cluster": 1.93, "HSE06-D3(BJ)": 1.78, "rev-vdW-DF2": 1.61, "RPBE": 1.89, "ωB97M-V on a cluster": 1.92}, {"member": "Br₃", "r²SCAN+rVV10": 2.47, "HSE06-D3(BJ)": 2.64, "rev-vdW-DF2": 2.32, "RPBE": 2.53, "ωB97M-V on a cluster": 2.85}, {"member": "Cl₃", "r²SCAN+rVV10": 2.4, "CCSD(T) on a cluster": 2.81, "HSE06-D3(BJ)": 2.56, "rev-vdW-DF2": 2.28, "RPBE": 2.53, "ωB97M-V on a cluster": 2.77}, {"member": "F₃", "note": "Its own record lists a doubt.", "r²SCAN+rVV10": 1.92, "CCSD(T) on a cluster": 2.43, "HSE06-D3(BJ)": 2.14, "rev-vdW-DF2": 1.92, "RPBE": 2.24, "ωB97M-V on a cluster": 2.35}, {"member": "H(OH)₂", "r²SCAN+rVV10": 1.55, "CCSD(T) on a cluster": 1.82, "HSE06-D3(BJ)": 1.67, "rev-vdW-DF2": 1.5, "RPBE": 1.75, "ωB97M-V on a cluster": 1.79}, {"member": "HCl₂", "r²SCAN+rVV10": 1.95, "CCSD(T) on a cluster": 2.31, "HSE06-D3(BJ)": 2.08, "rev-vdW-DF2": 1.88, "RPBE": 2.07, "ωB97M-V on a cluster": 2.26}, {"member": "HF₂", "r²SCAN+rVV10": 1.65, "CCSD(T) on a cluster": 2.07, "HSE06-D3(BJ)": 1.83, "rev-vdW-DF2": 1.63, "RPBE": 1.96, "ωB97M-V on a cluster": 2.01}, {"member": "H₂(OH)", "r²SCAN+rVV10": 1.71, "CCSD(T) on a cluster": 1.99, "HSE06-D3(BJ)": 1.83, "rev-vdW-DF2": 1.61, "RPBE": 1.88, "ωB97M-V on a cluster": 1.92}, {"member": "H₂Cl", "r²SCAN+rVV10": 1.83, "CCSD(T) on a cluster": 2.12, "HSE06-D3(BJ)": 1.93, "rev-vdW-DF2": 1.76, "RPBE": 2.0, "ωB97M-V on a cluster": 2.05}, {"member": "H₂F", "r²SCAN+rVV10": 1.48, "CCSD(T) on a cluster": 1.86, "HSE06-D3(BJ)": 1.63, "rev-vdW-DF2": 1.43, "RPBE": 1.76, "ωB97M-V on a cluster": 1.78}], "agreement": {"margin": 0.03, "all methods but CCSD(T) on a cluster and RPBE and ωB97M-V on a cluster": {"on_each_member's_sign": {"agree": 10, "disagree": 0}, "on_each_pair's_order": {"agree": 41, "disagree": 0, "too_close_to_tell": 4}}, "all methods": {"on_each_member's_sign": {"agree": 10, "disagree": 0}, "on_each_pair's_order": {"agree": 39, "disagree": 2, "too_close_to_tell": 4}}, "HSE06-D3(BJ) against r²SCAN+rVV10": {"on_each_member's_sign": {"agree": 10, "disagree": 0}, "on_each_pair's_order": {"agree": 42, "disagree": 0, "too_close_to_tell": 3}, "mean_difference": 0.149, "mean_absolute_difference_as_percent_of_the_mean_size": 8.0, "mean_absolute_difference_in_changes_between_members_as_percent_of_their_mean_size": 10.7}, "rev-vdW-DF2 against r²SCAN+rVV10": {"on_each_member's_sign": {"agree": 10, "disagree": 0}, "on_each_pair's_order": {"agree": 41, "disagree": 0, "too_close_to_tell": 4}, "mean_difference": -0.066, "mean_absolute_difference_as_percent_of_the_mean_size": 3.5, "mean_absolute_difference_in_changes_between_members_as_percent_of_their_mean_size": 14.3}, "RPBE against r²SCAN+rVV10": {"on_each_member's_sign": {"agree": 10, "disagree": 0}, "on_each_pair's_order": {"agree": 39, "disagree": 1, "too_close_to_tell": 5}, "mean_difference": 0.201, "mean_absolute_difference_as_percent_of_the_mean_size": 10.8, "mean_absolute_difference_in_changes_between_members_as_percent_of_their_mean_size": 27.0}, "ωB97M-V on a cluster against r²SCAN+rVV10": {"on_each_member's_sign": {"agree": 10, "disagree": 0}, "on_each_pair's_order": {"agree": 40, "disagree": 1, "too_close_to_tell": 4}, "mean_difference": 0.31, "mean_absolute_difference_as_percent_of_the_mean_size": 16.7, "mean_absolute_difference_in_changes_between_members_as_percent_of_their_mean_size": 23.1}, "CCSD(T) on a cluster against r²SCAN+rVV10": {"on_each_member's_sign": {"agree": 9, "disagree": 0}, "on_each_pair's_order": {"agree": 32, "disagree": 2, "too_close_to_tell": 2}, "mean_difference": 0.357, "mean_absolute_difference_as_percent_of_the_mean_size": 19.9, "mean_absolute_difference_in_changes_between_members_as_percent_of_their_mean_size": 30.4}}}, {"quantity": "the saddle's energy from the gas, in eV", "methods_and_checks": ["Plane-wave PAW DFT on slabs in VASP 6.6.1, with no zero-point terms. A learned potential proposed the structures, r²SCAN+rVV10 converged them, and any other method is a single point on those. Where 17 saddles from the same search were set against experiments, mostly for small molecules on silicon and metals, r²SCAN+rVV10's energy from the gas was off by 0.38 eV on average (70% of their mean size), and too low in 16. Against seven measured activation energies of eliminations from silanes, halodisilanes and germanes in the gas, r²SCAN+rVV10 with zero-point terms was off by 0.18 eV on average (8%), and missed our mark on the changes between like reactions (0.28 eV off, or about 100% of their mean size). On those molecules ωB97M-V (7%) and CCSD(T) (5%) met our marks. The highest step of one atom's removal didn't predict the measured activation energies of eight whole etches of Si and SiO₂, and missed our mark. Three of those, all by halogens or their atoms, had a stage for which no path to a stable product was found, and the other five were off by 0.8 eV on average (about 80%). These checks, and any counts of repeated searches, are from calculations in our DFT code, another code. The quickest 26 of 28 steps that were searched afresh in both codes had the same sort of outcome, though in one a search found only a part of the path. Their r²SCAN+rVV10 barriers and other energies differed by a mean 0.018 eV (under 2%), and by at most 0.05 eV but for two reaction energies (0.13 and 0.28 eV), whose searches probably found different products. The other 2 weren't compared. RPBE has no dispersion term, so can put a state that dispersion binds, as it does a large adsorbed molecule, far too high. The methods' agreement is therefore also counted without it. A value “on a cluster” is a hybrid's on the slab, corrected to the named method on a cluster that is cut from it, and so isn't independent of that hybrid's."], "members": [{"member": "(OH)₃", "r²SCAN+rVV10": 1.18, "CCSD(T) on a cluster": 1.59, "HSE06-D3(BJ)": 1.33, "rev-vdW-DF2": 1.17, "RPBE": 1.75, "ωB97M-V on a cluster": 1.54}, {"member": "Br₃", "r²SCAN+rVV10": 2.23, "HSE06-D3(BJ)": 2.37, "rev-vdW-DF2": 2.07, "RPBE": 2.53, "ωB97M-V on a cluster": 2.61}, {"member": "Cl₃", "r²SCAN+rVV10": 2.16, "CCSD(T) on a cluster": 2.59, "HSE06-D3(BJ)": 2.3, "rev-vdW-DF2": 2.04, "RPBE": 2.53, "ωB97M-V on a cluster": 2.53}, {"member": "F₃", "note": "Its own record lists a doubt.", "r²SCAN+rVV10": 1.66, "CCSD(T) on a cluster": 2.18, "HSE06-D3(BJ)": 1.86, "rev-vdW-DF2": 1.66, "RPBE": 2.23, "ωB97M-V on a cluster": 2.1}, {"member": "H(OH)₂", "r²SCAN+rVV10": 1.14, "CCSD(T) on a cluster": 1.53, "HSE06-D3(BJ)": 1.27, "rev-vdW-DF2": 1.12, "RPBE": 1.67, "ωB97M-V on a cluster": 1.47}, {"member": "HCl₂", "r²SCAN+rVV10": 1.7, "CCSD(T) on a cluster": 2.07, "HSE06-D3(BJ)": 1.81, "rev-vdW-DF2": 1.63, "RPBE": 2.1, "ωB97M-V on a cluster": 2.02}, {"member": "HF₂", "r²SCAN+rVV10": 1.38, "CCSD(T) on a cluster": 1.82, "HSE06-D3(BJ)": 1.54, "rev-vdW-DF2": 1.36, "RPBE": 1.93, "ωB97M-V on a cluster": 1.74}, {"member": "H₂(OH)", "r²SCAN+rVV10": 1.28, "CCSD(T) on a cluster": 1.62, "HSE06-D3(BJ)": 1.39, "rev-vdW-DF2": 1.2, "RPBE": 1.76, "ωB97M-V on a cluster": 1.54}, {"member": "H₂Cl", "r²SCAN+rVV10": 1.56, "CCSD(T) on a cluster": 1.88, "HSE06-D3(BJ)": 1.64, "rev-vdW-DF2": 1.49, "RPBE": 1.99, "ωB97M-V on a cluster": 1.8}, {"member": "H₂F", "r²SCAN+rVV10": 1.17, "CCSD(T) on a cluster": 1.56, "HSE06-D3(BJ)": 1.29, "rev-vdW-DF2": 1.12, "RPBE": 1.7, "ωB97M-V on a cluster": 1.47}], "agreement": {"margin": 0.03, "all methods but CCSD(T) on a cluster and RPBE and ωB97M-V on a cluster": {"on_each_member's_sign": {"agree": 10, "disagree": 0}, "on_each_pair's_order": {"agree": 40, "disagree": 1, "too_close_to_tell": 4}}, "all methods": {"on_each_member's_sign": {"agree": 10, "disagree": 0}, "on_each_pair's_order": {"agree": 40, "disagree": 1, "too_close_to_tell": 4}}, "HSE06-D3(BJ) against r²SCAN+rVV10": {"on_each_member's_sign": {"agree": 10, "disagree": 0}, "on_each_pair's_order": {"agree": 42, "disagree": 1, "too_close_to_tell": 2}, "mean_difference": 0.134, "mean_absolute_difference_as_percent_of_the_mean_size": 8.7, "mean_absolute_difference_in_changes_between_members_as_percent_of_their_mean_size": 8.2}, "rev-vdW-DF2 against r²SCAN+rVV10": {"on_each_member's_sign": {"agree": 10, "disagree": 0}, "on_each_pair's_order": {"agree": 40, "disagree": 0, "too_close_to_tell": 5}, "mean_difference": -0.06, "mean_absolute_difference_as_percent_of_the_mean_size": 3.9, "mean_absolute_difference_in_changes_between_members_as_percent_of_their_mean_size": 13.0}, "RPBE against r²SCAN+rVV10": {"on_each_member's_sign": {"agree": 10, "disagree": 0}, "on_each_pair's_order": {"agree": 40, "disagree": 1, "too_close_to_tell": 4}, "mean_difference": 0.473, "mean_absolute_difference_as_percent_of_the_mean_size": 30.6, "mean_absolute_difference_in_changes_between_members_as_percent_of_their_mean_size": 23.9}, "ωB97M-V on a cluster against r²SCAN+rVV10": {"on_each_member's_sign": {"agree": 10, "disagree": 0}, "on_each_pair's_order": {"agree": 41, "disagree": 1, "too_close_to_tell": 3}, "mean_difference": 0.336, "mean_absolute_difference_as_percent_of_the_mean_size": 21.7, "mean_absolute_difference_in_changes_between_members_as_percent_of_their_mean_size": 15.2}, "CCSD(T) on a cluster against r²SCAN+rVV10": {"on_each_member's_sign": {"agree": 9, "disagree": 0}, "on_each_pair's_order": {"agree": 32, "disagree": 1, "too_close_to_tell": 3}, "mean_difference": 0.401, "mean_absolute_difference_as_percent_of_the_mean_size": 27.3, "mean_absolute_difference_in_changes_between_members_as_percent_of_their_mean_size": 17.9}}}, {"quantity": "the adsorption energy, in eV", "methods_and_checks": ["Plane-wave PAW DFT on slabs in VASP 6.6.1, with no zero-point terms. A learned potential proposed the structures, r²SCAN+rVV10 converged them, and any other method is a single point on those. Where 17 saddles from the same search were set against experiments, mostly for small molecules on silicon and metals, r²SCAN+rVV10's energy from the gas was off by 0.38 eV on average (70% of their mean size), and too low in 16. Against seven measured activation energies of eliminations from silanes, halodisilanes and germanes in the gas, r²SCAN+rVV10 with zero-point terms was off by 0.18 eV on average (8%), and missed our mark on the changes between like reactions (0.28 eV off, or about 100% of their mean size). On those molecules ωB97M-V (7%) and CCSD(T) (5%) met our marks. The highest step of one atom's removal didn't predict the measured activation energies of eight whole etches of Si and SiO₂, and missed our mark. Three of those, all by halogens or their atoms, had a stage for which no path to a stable product was found, and the other five were off by 0.8 eV on average (about 80%). These checks, and any counts of repeated searches, are from calculations in our DFT code, another code. The quickest 26 of 28 steps that were searched afresh in both codes had the same sort of outcome, though in one a search found only a part of the path. Their r²SCAN+rVV10 barriers and other energies differed by a mean 0.018 eV (under 2%), and by at most 0.05 eV but for two reaction energies (0.13 and 0.28 eV), whose searches probably found different products. The other 2 weren't compared. RPBE has no dispersion term, so can put a state that dispersion binds, as it does a large adsorbed molecule, far too high. The methods' agreement is therefore also counted without it. A value “on a cluster” is a hybrid's on the slab, corrected to the named method on a cluster that is cut from it, and so isn't independent of that hybrid's."], "members": [{"member": "(OH)₃", "r²SCAN+rVV10": -0.46, "CCSD(T) on a cluster": -0.34, "HSE06-D3(BJ)": -0.44, "rev-vdW-DF2": -0.44, "RPBE": -0.14, "ωB97M-V on a cluster": -0.37}, {"member": "Br₃", "r²SCAN+rVV10": -0.24, "HSE06-D3(BJ)": -0.27, "rev-vdW-DF2": -0.25, "RPBE": 0.03, "ωB97M-V on a cluster": -0.24}, {"member": "Cl₃", "r²SCAN+rVV10": -0.23, "CCSD(T) on a cluster": -0.22, "HSE06-D3(BJ)": -0.26, "rev-vdW-DF2": -0.24, "RPBE": 0.04, "ωB97M-V on a cluster": -0.23}, {"member": "F₃", "note": "Its own record lists a doubt.", "r²SCAN+rVV10": -0.26, "CCSD(T) on a cluster": -0.25, "HSE06-D3(BJ)": -0.28, "rev-vdW-DF2": -0.26, "RPBE": -0.01, "ωB97M-V on a cluster": -0.26}, {"member": "H(OH)₂", "r²SCAN+rVV10": -0.41, "CCSD(T) on a cluster": -0.29, "HSE06-D3(BJ)": -0.39, "rev-vdW-DF2": -0.38, "RPBE": -0.08, "ωB97M-V on a cluster": -0.32}, {"member": "HCl₂", "r²SCAN+rVV10": -0.25, "CCSD(T) on a cluster": -0.23, "HSE06-D3(BJ)": -0.27, "rev-vdW-DF2": -0.25, "RPBE": 0.03, "ωB97M-V on a cluster": -0.24}, {"member": "HF₂", "r²SCAN+rVV10": -0.27, "CCSD(T) on a cluster": -0.25, "HSE06-D3(BJ)": -0.29, "rev-vdW-DF2": -0.27, "RPBE": -0.03, "ωB97M-V on a cluster": -0.26}, {"member": "H₂(OH)", "r²SCAN+rVV10": -0.43, "CCSD(T) on a cluster": -0.36, "HSE06-D3(BJ)": -0.44, "rev-vdW-DF2": -0.42, "RPBE": -0.12, "ωB97M-V on a cluster": -0.38}, {"member": "H₂Cl", "r²SCAN+rVV10": -0.26, "CCSD(T) on a cluster": -0.24, "HSE06-D3(BJ)": -0.29, "rev-vdW-DF2": -0.27, "RPBE": -0.01, "ωB97M-V on a cluster": -0.25}, {"member": "H₂F", "r²SCAN+rVV10": -0.32, "CCSD(T) on a cluster": -0.29, "HSE06-D3(BJ)": -0.33, "rev-vdW-DF2": -0.31, "RPBE": -0.06, "ωB97M-V on a cluster": -0.31}], "agreement": {"margin": 0.03, "all methods but CCSD(T) on a cluster and RPBE and ωB97M-V on a cluster": {"on_each_member's_sign": {"agree": 10, "disagree": 0}, "on_each_pair's_order": {"agree": 28, "disagree": 0, "too_close_to_tell": 17}}, "all methods": {"on_each_member's_sign": {"agree": 4, "disagree": 1, "too_close_to_tell": 5}, "on_each_pair's_order": {"agree": 26, "disagree": 0, "too_close_to_tell": 19}}, "HSE06-D3(BJ) against r²SCAN+rVV10": {"on_each_member's_sign": {"agree": 10, "disagree": 0}, "on_each_pair's_order": {"agree": 28, "disagree": 0, "too_close_to_tell": 17}, "mean_difference": -0.013, "mean_absolute_difference_as_percent_of_the_mean_size": 6.7, "mean_absolute_difference_in_changes_between_members_as_percent_of_their_mean_size": 21.2}, "rev-vdW-DF2 against r²SCAN+rVV10": {"on_each_member's_sign": {"agree": 10, "disagree": 0}, "on_each_pair's_order": {"agree": 28, "disagree": 0, "too_close_to_tell": 17}, "mean_difference": 0.004, "mean_absolute_difference_as_percent_of_the_mean_size": 3.2, "mean_absolute_difference_in_changes_between_members_as_percent_of_their_mean_size": 15.9}, "RPBE against r²SCAN+rVV10": {"on_each_member's_sign": {"agree": 4, "disagree": 1, "too_close_to_tell": 5}, "on_each_pair's_order": {"agree": 27, "disagree": 0, "too_close_to_tell": 18}, "mean_difference": 0.278, "mean_absolute_difference_as_percent_of_the_mean_size": 88.8, "mean_absolute_difference_in_changes_between_members_as_percent_of_their_mean_size": 37.8}, "ωB97M-V on a cluster against r²SCAN+rVV10": {"on_each_member's_sign": {"agree": 10, "disagree": 0}, "on_each_pair's_order": {"agree": 27, "disagree": 0, "too_close_to_tell": 18}, "mean_difference": 0.027, "mean_absolute_difference_as_percent_of_the_mean_size": 8.6, "mean_absolute_difference_in_changes_between_members_as_percent_of_their_mean_size": 38.5}, "CCSD(T) on a cluster against r²SCAN+rVV10": {"on_each_member's_sign": {"agree": 9, "disagree": 0}, "on_each_pair's_order": {"agree": 23, "disagree": 0, "too_close_to_tell": 13}, "mean_difference": 0.0467, "mean_absolute_difference_as_percent_of_the_mean_size": 14.5, "mean_absolute_difference_in_changes_between_members_as_percent_of_their_mean_size": 48.4}}}, {"quantity": "the reaction energy, in eV", "methods_and_checks": ["Plane-wave PAW DFT on slabs in VASP 6.6.1, with no zero-point terms. A learned potential proposed the structures, r²SCAN+rVV10 converged them, and any other method is a single point on those. Where 17 saddles from the same search were set against experiments, mostly for small molecules on silicon and metals, r²SCAN+rVV10's energy from the gas was off by 0.38 eV on average (70% of their mean size), and too low in 16. Against seven measured activation energies of eliminations from silanes, halodisilanes and germanes in the gas, r²SCAN+rVV10 with zero-point terms was off by 0.18 eV on average (8%), and missed our mark on the changes between like reactions (0.28 eV off, or about 100% of their mean size). On those molecules ωB97M-V (7%) and CCSD(T) (5%) met our marks. The highest step of one atom's removal didn't predict the measured activation energies of eight whole etches of Si and SiO₂, and missed our mark. Three of those, all by halogens or their atoms, had a stage for which no path to a stable product was found, and the other five were off by 0.8 eV on average (about 80%). These checks, and any counts of repeated searches, are from calculations in our DFT code, another code. The quickest 26 of 28 steps that were searched afresh in both codes had the same sort of outcome, though in one a search found only a part of the path. Their r²SCAN+rVV10 barriers and other energies differed by a mean 0.018 eV (under 2%), and by at most 0.05 eV but for two reaction energies (0.13 and 0.28 eV), whose searches probably found different products. The other 2 weren't compared. RPBE has no dispersion term, so can put a state that dispersion binds, as it does a large adsorbed molecule, far too high. The methods' agreement is therefore also counted without it. A value “on a cluster” is a hybrid's on the slab, corrected to the named method on a cluster that is cut from it, and so isn't independent of that hybrid's."], "members": [{"member": "(OH)₃", "r²SCAN+rVV10": -0.11, "CCSD(T) on a cluster": -0.03, "HSE06-D3(BJ)": 0.05, "rev-vdW-DF2": -0.01, "RPBE": -0.44, "ωB97M-V on a cluster": -0.04}, {"member": "Br₃", "r²SCAN+rVV10": 0.18, "HSE06-D3(BJ)": 0.53, "rev-vdW-DF2": 0.31, "RPBE": -0.42, "ωB97M-V on a cluster": 0.37}, {"member": "Cl₃", "r²SCAN+rVV10": 0.18, "CCSD(T) on a cluster": 0.34, "HSE06-D3(BJ)": 0.46, "rev-vdW-DF2": 0.31, "RPBE": -0.32, "ωB97M-V on a cluster": 0.32}, {"member": "F₃", "note": "Its own record lists a doubt.", "r²SCAN+rVV10": 0.21, "CCSD(T) on a cluster": 0.22, "HSE06-D3(BJ)": 0.34, "rev-vdW-DF2": 0.31, "RPBE": 0.0, "ωB97M-V on a cluster": 0.26}, {"member": "H(OH)₂", "r²SCAN+rVV10": -0.31, "CCSD(T) on a cluster": -0.22, "HSE06-D3(BJ)": -0.14, "rev-vdW-DF2": -0.22, "RPBE": -0.59, "ωB97M-V on a cluster": -0.25}, {"member": "HCl₂", "r²SCAN+rVV10": -0.05, "CCSD(T) on a cluster": 0.1, "HSE06-D3(BJ)": 0.2, "rev-vdW-DF2": 0.04, "RPBE": -0.45, "ωB97M-V on a cluster": 0.07}, {"member": "HF₂", "r²SCAN+rVV10": -0.16, "CCSD(T) on a cluster": -0.12, "HSE06-D3(BJ)": -0.01, "rev-vdW-DF2": -0.08, "RPBE": -0.36, "ωB97M-V on a cluster": -0.11}, {"member": "H₂(OH)", "r²SCAN+rVV10": -0.35, "CCSD(T) on a cluster": -0.26, "HSE06-D3(BJ)": -0.19, "rev-vdW-DF2": -0.29, "RPBE": -0.59, "ωB97M-V on a cluster": -0.31}, {"member": "H₂Cl", "r²SCAN+rVV10": -0.17, "CCSD(T) on a cluster": -0.04, "HSE06-D3(BJ)": 0.04, "rev-vdW-DF2": -0.1, "RPBE": -0.46, "ωB97M-V on a cluster": -0.08}, {"member": "H₂F", "r²SCAN+rVV10": -0.28, "CCSD(T) on a cluster": -0.2, "HSE06-D3(BJ)": -0.12, "rev-vdW-DF2": -0.22, "RPBE": -0.48, "ωB97M-V on a cluster": -0.23}], "agreement": {"margin": 0.03, "all methods but CCSD(T) on a cluster and RPBE and ωB97M-V on a cluster": {"on_each_member's_sign": {"agree": 6, "disagree": 3, "too_close_to_tell": 1}, "on_each_pair's_order": {"agree": 39, "disagree": 0, "too_close_to_tell": 6}}, "all methods": {"on_each_member's_sign": {"agree": 3, "disagree": 5, "too_close_to_tell": 2}, "on_each_pair's_order": {"agree": 29, "disagree": 7, "too_close_to_tell": 9}}, "HSE06-D3(BJ) against r²SCAN+rVV10": {"on_each_member's_sign": {"agree": 6, "disagree": 3, "too_close_to_tell": 1}, "on_each_pair's_order": {"agree": 39, "disagree": 0, "too_close_to_tell": 6}, "mean_difference": 0.202, "mean_absolute_difference_as_percent_of_the_mean_size": 101.0, "mean_absolute_difference_in_changes_between_members_as_percent_of_their_mean_size": 31.3}, "rev-vdW-DF2 against r²SCAN+rVV10": {"on_each_member's_sign": {"agree": 8, "disagree": 1, "too_close_to_tell": 1}, "on_each_pair's_order": {"agree": 40, "disagree": 0, "too_close_to_tell": 5}, "mean_difference": 0.091, "mean_absolute_difference_as_percent_of_the_mean_size": 45.5, "mean_absolute_difference_in_changes_between_members_as_percent_of_their_mean_size": 11.9}, "RPBE against r²SCAN+rVV10": {"on_each_member's_sign": {"agree": 7, "disagree": 2, "too_close_to_tell": 1}, "on_each_pair's_order": {"agree": 29, "disagree": 3, "too_close_to_tell": 13}, "mean_difference": -0.325, "mean_absolute_difference_as_percent_of_the_mean_size": 162.5, "mean_absolute_difference_in_changes_between_members_as_percent_of_their_mean_size": 62.0}, "ωB97M-V on a cluster against r²SCAN+rVV10": {"on_each_member's_sign": {"agree": 9, "disagree": 1}, "on_each_pair's_order": {"agree": 40, "disagree": 0, "too_close_to_tell": 5}, "mean_difference": 0.086, "mean_absolute_difference_as_percent_of_the_mean_size": 43.0, "mean_absolute_difference_in_changes_between_members_as_percent_of_their_mean_size": 22.0}, "CCSD(T) on a cluster against r²SCAN+rVV10": {"on_each_member's_sign": {"agree": 7, "disagree": 1, "too_close_to_tell": 1}, "on_each_pair's_order": {"agree": 32, "disagree": 0, "too_close_to_tell": 4}, "mean_difference": 0.0922, "mean_absolute_difference_as_percent_of_the_mean_size": 45.6, "mean_absolute_difference_in_changes_between_members_as_percent_of_their_mean_size": 24.6}}}]}